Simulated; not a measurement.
{"defect": "N in place of O", "place": "0.7 Å into the amorphous HfO₂ from interface 2, amorphous InGaZn₄O₇ over amorphous HfO₂", "stack": "amorphous HfO₂ on amorphous InGaZn₄O₇", "series": ["N on the O site in a stack of amorphous HfO₂ on amorphous InGaZn₄O₇, by its depth at interface 2, amorphous InGaZn₄O₇ over amorphous HfO₂"], "model": "The clean cell has 263 atoms and is 11.0 × 11.0 Å in the plane. It repeats 14 Å of amorphous InGaZn₄O₇ and 12 Å of amorphous HfO₂, with no vacuum. The periodic stack has 14 Å of amorphous InGaZn₄O₇ and 12 Å of amorphous HfO₂, with two abrupt interfaces and no hydrogen. Both glasses were melted and quenched together, with walls to keep their cations from mixing, on the learned potential NEP89, and then annealed on the learned potential PET-MAD, while a restraint kept the layers from polarising along the normal. This one was chosen from 10 that r²SCAN relaxed, by their energies, gaps, built-in fields and odd coordinations. r²SCAN aged it by keeping whichever of 560 local disturbances lowered it, and relaxed its atoms and its period at a fixed area. It is one model of many possible local structures.", "method": "Plane-wave PAW DFT in our DFT code, with waves that fade out about a cutoff of 510 eV and end at 561, the one k-point (¼, ¼, ¼) and 0.01 eV of Gaussian smearing. The meta-GGA r²SCAN and the screened hybrid HSE06 each relaxed all the atoms, at a fixed lattice. The learned potential PET-MAD, which knows no charge, relaxed 46 starts near this site and proposed 19 forms. Rough neutral single points, and then the relaxed states' orbitals, suggested which charges could be stable with the Fermi level between about -0.2 and 4.1 eV on HSE06's scale below. No charge past ±4 was tried, nor past ±2 in a cell that differs from the clean one only by an O atom or an added H. This case is an exception, as its search went on to +5. r²SCAN relaxed the likeliest forms, and some that were built by rule, with the charge +5, +4, +3, +2, +1, 0 or −1. In each charge that it held, it also relaxed any new form among the lowest two that another learned potential found from those forms and 32 or more distortions. That search had two rounds, whose starts and forms are counted together, repeats included. The second had more and other distortions, and handed up to twice as many forms to r²SCAN. In the end, in the model of the images, one Gaussian and its dipole were replaced, unless that gave a lower energy, by three Gaussian charges of either sign, at the defect's centre and 4 Å above and below it, which add up to its own and are fitted to the far atoms' potential. The forms were then ranked again. HSE06 relaxed the lowest of them and further starts, with the charge +5, +4, +3, +2, +1, 0 or −1. Each charge's lowest state was then solved again, in every functional, with a free spin and a search for lower electronic states. A charge counts only if it stays at the defect. Its periodic images are removed by this study's own solution of Komsa and Pasquarello's model, with a Gaussian charge and a fitted dipole between layers of calculated permittivity, lined up at the far atoms. As a check, HSE06 relaxed each state again in a cell of twice the area, without that search. A layer's band edges are calculated apart, in the same functional on a k-mesh, and lined up by the potential at its inner atoms. They are the bulk material's, and lack a thin layer's confinement, though a monolayer's are those of the lone sheet. A crystal's have r²SCAN's shift from spin–orbit coupling, which nothing else has, and a glass's lie in the tails of its bands. No energy has vibrations or temperature.", "known_errors": "Against 10 measured levels of dangling bonds at Si and SiC under SiO₂, HSE06 was 0.58 eV off on average (28% of the gap). That failed our check, as it did no better between like cases than predicting no change. On Si its +1/0 levels were on average 0.31 eV too low (28%), and its 0/−1 levels 0.13 eV too high (12%). On SiC those of a C adatom over a second-layer C, which may not be the measured centre, were 2.01 eV too high (62%). Against 46 measured levels of main-group defects in bulk crystals, placed in the middle of such stacks' channels, HSE06 gave a value for 43, and was 0.13 eV off on average (7% of the gap). That missed our marks, but beat predicting no change between like cases. Against 24 measured levels of transition metals placed likewise, HSE06 was 0.18 eV off on average (13% of the gap). That passed our check. Against 9 measured levels in insulators, which are less surely assigned, HSE06 gave a value for 7, and was 0.54 eV off on average (8% of the insulator's calculated gap), mostly too low. That missed our marks, but beat predicting no change between like cases. Against 36 measured valence offsets at insulators, HSE06 was 0.73 eV off on average (36% of their size), mostly too low. That missed our marks, but beat predicting no change between like cases. HSE06's isotropic hyperfine couplings were a median of 22% from 9 measured ones. That missed our marks, but beat predicting no change between like cases. A 4×4 k-mesh moved r²SCAN's formation energies of seven defects by up to 0.03 eV (about 1%) in a stack on Si that is 12 Å wide, and a Si vacancy's by 0.18 eV (about 5%) in one of 11 Å. The search for forms had one round unless the method says two, and it can miss a lower one, above all in a glass. After one round, a harder search put some charge over 0.1 eV lower in r²SCAN in 18 of 70 random defects, by 0.55 eV on average (19% of those formation energies) and up to 1.3. After two, a third round did so in 8 of 50 others, by 0.47 eV on average (23% of those formation energies) and up to 1.0. A state with fewer than two unpaired electrons had our DFT code's light search for lower electronic states, and its standard one lowered none of 180 such states. In 139 defects, VASP's r²SCAN levels on the same structures differed by 0.02 eV on average (0.8% of the first layer's HSE06 gap).", "notes": ["In HSE06's charge +4 every held start rebonded, so that the defect left the site at which it was made, or spread into the glass. A level to a charge that stayed includes that rearrangement, which needn't be undone when the carrier returns.", "In HSE06 these atoms have left their sites in the clean stack, by up to 2.2 Å: in charge +5 and +3, N264, Zn45 and O226. The energies and levels of such a charge include that rearrangement.", "In HSE06's charge +2 the stack has rebonded well beyond the defect, and an atom over 5 Å away has moved by over 1 Å. Its energy and levels include that rearrangement.", "In HSE06's charge +3, +2 and +1 the atoms that have moved or rebonded reach nearly or right across the cell, so that form may need its own periodic images. ", "The defect may have further levels in its own layer's wider gap, since a charge whose orbital lies in the bands of amorphous InGaZn₄O₇ can't be kept on it here.", "In charge +5 it lies 2.6 Å into the amorphous HfO₂ from interface 2, amorphous InGaZn₄O₇ over amorphous HfO₂.", "In charge +4 it lies 2.6 Å into the amorphous HfO₂ from interface 2, amorphous InGaZn₄O₇ over amorphous HfO₂.", "In charge +3 it lies 2.2 Å into the amorphous HfO₂ from interface 2, amorphous InGaZn₄O₇ over amorphous HfO₂.", "At a level outside the gap of amorphous InGaZn₄O₇, one of the two charges would in time give its carrier to those bands. It stays at the defect here, since this thin cell's gap is wider or its own atoms hold it."], "conventions": "Edges, levels and orbitals count from each functional's own valence edge of amorphous InGaZn₄O₇, where that layer comes nearest to the defect. A formation energy has the Fermi level there, and exchanges atoms with N₂ molecules and O₂ molecules. Atoms keep their numbers in the clean stack. The near atoms' places count from the defect's centre, with z across the layers. Each is at its periodic image nearest that, so a bond may cross the cell's edge. An IAO charge is an atom's charge in our DFT code's intrinsic atomic orbitals. A distortion includes any shift of whole layers against each other, which so small a cell can exaggerate.", "the_site_in_the_clean_stack_in_HSE06": {"atoms": [{"atom": "O209", "bonds_angstrom": ["Hf 2.061", "Hf 2.096", "Hf 2.103"], "bond_angles_degrees": [104.3, 105.3, 137.8], "iao_charge": -0.78}]}, "band_edges_eV": {"HSE06": {"amorphous InGaZn₄O₇": {"valence": 0.0, "conduction": 2.47}, "amorphous HfO₂": {"valence": 0.0, "conduction": 5.56}}, "HISS": {"amorphous InGaZn₄O₇": {"valence": 0.0, "conduction": 3.4}, "amorphous HfO₂": {"valence": -0.03, "conduction": 6.33}}, "TASK": {"amorphous InGaZn₄O₇": {"valence": 0.0, "conduction": 2.25}, "amorphous HfO₂": {"valence": -0.18, "conduction": 5.13}}, "r²SCAN": {"amorphous InGaZn₄O₇": {"valence": 0.0, "conduction": 1.32}, "amorphous HfO₂": {"valence": -0.11, "conduction": 4.33}}}, "lowest held charges as the Fermi level rises through the gap of amorphous InGaZn₄O₇": {"HSE06": ["+5", "+4", "+1", "−1"], "HISS": ["+5", "+4", "+2", "0", "−1"], "TASK": ["+5", "+4", "+1", "−1"], "r²SCAN": ["+5", "+4", "+1"]}, "charge_transition_levels": [{"charges": "+5/+4", "eV": {"HSE06": 1.68, "HISS": 2.03, "TASK": 1.02, "r²SCAN": 0.81}, "against amorphous InGaZn₄O₇": {"in the gap": ["HSE06", "HISS", "TASK", "r²SCAN"]}, "in_HSE06": {"both_charges_can_be_the_lowest": true, "mass_weighted_distortion_angstrom_root_u": 9.1, "note": "The two charges differ in their bonds, so the distortion and any relaxation energy include that rebonding, which may have a barrier.", "from the edges of amorphous InGaZn₄O₇, eV": {"over_valence": 1.68, "under_conduction": 0.8}, "from the edges of amorphous HfO₂, eV": {"over_valence": 1.67, "under_conduction": 3.88}, "at the fixed atoms of charge +5": {"vertical_level_eV": 2.87}, "at the fixed atoms of charge +4": {"vertical_level_eV": 0.27}, "eV in a cell of twice the area": 1.79}}, {"charges": "+4/+3", "eV": {"HSE06": 2.42, "HISS": 2.95, "TASK": 1.21, "r²SCAN": 1.39}, "against amorphous InGaZn₄O₇": {"in the gap": ["HSE06", "HISS", "TASK"], "over the conduction edge": ["r²SCAN"]}, "in_HSE06": {"both_charges_can_be_the_lowest": false, "mass_weighted_distortion_angstrom_root_u": 20.8, "note": "The two charges differ in their bonds, so the distortion and any relaxation energy include that rebonding, which may have a barrier.", "from the edges of amorphous InGaZn₄O₇, eV": {"over_valence": 2.42, "under_conduction": 0.05}, "from the edges of amorphous HfO₂, eV": {"over_valence": 2.42, "under_conduction": 3.14}, "at the fixed atoms of charge +3": {"vertical_level_eV": -0.25}}}, {"charges": "+4/+1", "eV": {"HSE06": 2.11, "HISS": 2.67, "TASK": 1.2, "r²SCAN": 1.17}, "against amorphous InGaZn₄O₇": {"in the gap": ["HSE06", "HISS", "TASK", "r²SCAN"]}, "in_HSE06": {"both_charges_can_be_the_lowest": true, "mass_weighted_distortion_angstrom_root_u": 30.0, "note": "The two charges differ in their bonds, so the distortion and any relaxation energy include that rebonding, which may have a barrier.", "from the edges of amorphous InGaZn₄O₇, eV": {"over_valence": 2.11, "under_conduction": 0.37}, "from the edges of amorphous HfO₂, eV": {"over_valence": 2.11, "under_conduction": 3.45}}}, {"charges": "+3/+2", "eV": {"HSE06": 1.87, "HISS": 2.24, "TASK": 1.51, "r²SCAN": 1.09}, "against amorphous InGaZn₄O₇": {"in the gap": ["HSE06", "HISS", "TASK", "r²SCAN"]}, "in_HSE06": {"both_charges_can_be_the_lowest": false, "mass_weighted_distortion_angstrom_root_u": 46.9, "note": "The two charges differ in their bonds, so the distortion and any relaxation energy include that rebonding, which may have a barrier.", "from the edges of amorphous InGaZn₄O₇, eV": {"over_valence": 1.87, "under_conduction": 0.6}, "from the edges of amorphous HfO₂, eV": {"over_valence": 1.87, "under_conduction": 3.69}, "at the fixed atoms of charge +2": {"vertical_level_eV": 0.3, "relaxation_energy_eV": 1.57}}}, {"charges": "+2/+1", "eV": {"HSE06": 2.03, "HISS": 2.82, "TASK": 0.87, "r²SCAN": 1.01}, "against amorphous InGaZn₄O₇": {"in the gap": ["HSE06", "HISS", "TASK", "r²SCAN"]}, "in_HSE06": {"both_charges_can_be_the_lowest": false, "mass_weighted_distortion_angstrom_root_u": 42.1, "note": "The two charges differ in their bonds, so the distortion and any relaxation energy include that rebonding, which may have a barrier.", "from the edges of amorphous InGaZn₄O₇, eV": {"over_valence": 2.03, "under_conduction": 0.44}, "from the edges of amorphous HfO₂, eV": {"over_valence": 2.03, "under_conduction": 3.53}, "at the fixed atoms of charge +1": {"vertical_level_eV": 0.19, "relaxation_energy_eV": 1.84}}}, {"charges": "+1/0", "eV": {"HSE06": 2.47, "HISS": 2.63, "TASK": 1.49, "r²SCAN": 1.46}, "against amorphous InGaZn₄O₇": {"in the gap": ["HSE06", "HISS", "TASK"], "over the conduction edge": ["r²SCAN"]}, "in_HSE06": {"both_charges_can_be_the_lowest": false, "mass_weighted_distortion_angstrom_root_u": 22.5, "note": "The two charges differ in their bonds, so the distortion and any relaxation energy include that rebonding, which may have a barrier.", "from the edges of amorphous InGaZn₄O₇, eV": {"over_valence": 2.47, "under_conduction": 0.0}, "from the edges of amorphous HfO₂, eV": {"over_valence": 2.47, "under_conduction": 3.08}, "at the fixed atoms of charge 0": {"vertical_level_eV": 0.11, "relaxation_energy_eV": 2.36}}}, {"charges": "+1/−1", "eV": {"HSE06": 2.3, "HISS": 2.72, "TASK": 1.29, "r²SCAN": 1.37}, "against amorphous InGaZn₄O₇": {"in the gap": ["HSE06", "HISS", "TASK"], "over the conduction edge": ["r²SCAN"]}, "in_HSE06": {"both_charges_can_be_the_lowest": true, "mass_weighted_distortion_angstrom_root_u": 24.1, "note": "The two charges differ in their bonds, so the distortion and any relaxation energy include that rebonding, which may have a barrier.", "from the edges of amorphous InGaZn₄O₇, eV": {"over_valence": 2.3, "under_conduction": 0.17}, "from the edges of amorphous HfO₂, eV": {"over_valence": 2.3, "under_conduction": 3.26}}}, {"charges": "0/−1", "eV": {"HSE06": 2.12, "HISS": 2.8, "TASK": 1.08, "r²SCAN": 1.29}, "against amorphous InGaZn₄O₇": {"in the gap": ["HSE06", "HISS", "TASK", "r²SCAN"]}, "in_HSE06": {"both_charges_can_be_the_lowest": false, "mass_weighted_distortion_angstrom_root_u": 8.7, "note": "The two charges differ in their bonds, so the distortion and any relaxation energy include that rebonding, which may have a barrier.", "from the edges of amorphous InGaZn₄O₇, eV": {"over_valence": 2.12, "under_conduction": 0.35}, "from the edges of amorphous HfO₂, eV": {"over_valence": 2.12, "under_conduction": 3.43}, "at the fixed atoms of charge 0": {"vertical_level_eV": 3.45, "relaxation_energy_eV": 1.33}, "at the fixed atoms of charge −1": {"vertical_level_eV": 0.76, "relaxation_energy_eV": 1.37}, "eV in a cell of twice the area": 2.1}}], "U = E(q+1) + E(q−1) − 2E(q), in eV, by q": {"+4": {"r²SCAN": 0.58}, "+3": {"r²SCAN": -0.3}, "+2": {"HSE06": 0.16, "HISS": 0.59, "TASK": -0.64, "r²SCAN": -0.08}, "+1": {"HSE06": 0.44, "HISS": -0.19, "TASK": 0.62, "r²SCAN": 0.44}, "0": {"HSE06": -0.35, "HISS": 0.16, "TASK": -0.41, "r²SCAN": -0.17}}, "charge_states": [{"charge": "+5", "formation_energy_eV": {"HSE06": -5.13, "HISS": -7.22, "r²SCAN": -0.52}, "in_HSE06": {"net_spin_moment_mu_B": 0, "atoms": [{"atom": "N264", "bonds_angstrom": {"O237": 1.224, "O229": 1.238, "Hf179": 2.377}, "bond_angles_degrees": [113.2, 114.5, 121.8], "iao_charge": 0.32}, {"atom": "Zn30", "bonds_angstrom": {"O134": 1.906, "O231": 1.993, "O126": 2.043, "O263": 2.049}, "bond_angles_degrees": [80.8, 88.2, 94.4, 99.1, 166.1, 167.9], "iao_charge": 1.48, "iao_charge_in_the_clean_stack": 1.5}, {"atom": "O226", "bonds_angstrom": {"Hf173": 2.182, "Hf179": 2.187, "Hf148": 2.193, "Zn38": 2.267}, "bond_angles_degrees": [83.5, 98.4, 103.4, 112.6, 120.9, 135.1], "iao_charge": -0.91, "iao_charge_in_the_clean_stack": -1.25}, {"atom": "Zn37", "bonds_angstrom": {"O117": 1.981, "O127": 2.028, "O137": 2.028, "O220": 2.033}, "bond_angles_degrees": [101.5, 101.7, 105.0, 109.5, 113.5, 123.3], "iao_charge": 1.49, "iao_charge_in_the_clean_stack": 1.5}, {"atom": "O210", "bonds_angstrom": {"Hf175": 1.963, "Hf182": 2.141, "Hf158": 2.24}, "bond_angles_degrees": [94.5, 102.6, 147.9], "iao_charge": -0.77, "iao_charge_in_the_clean_stack": -0.84}, {"atom": "Zn41", "bonds_angstrom": {"O244": 1.929, "O223": 1.943, "O222": 2.063, "O73": 2.236}, "bond_angles_degrees": [81.1, 91.5, 92.3, 95.6, 113.9, 154.5], "iao_charge": 1.52, "iao_charge_in_the_clean_stack": 1.51}, {"atom": "O257", "bonds_angstrom": {"Zn45": 1.962, "In18": 2.096, "Hf183": 2.214}, "bond_angles_degrees": [93.7, 116.5, 135.9], "iao_charge": -1.02, "iao_charge_in_the_clean_stack": -1.07}, {"atom": "Zn42", "bonds_angstrom": {"O198": 1.895, "O193": 1.927, "O259": 2.038, "O204": 2.263}, "bond_angles_degrees": [76.3, 91.6, 96.8, 119.9, 131.8, 137.9], "iao_charge": 1.49, "iao_charge_in_the_clean_stack": 1.48}], "new_bonds_angstrom": {"Ga3–O67": 1.99, "Zn30–O263": 2.05, "Zn42–O204": 2.26, "Zn45–O255": 1.99, "Zn51–O93": 2.26, "Zn60–O74": 2.13, "O108–Hf152": 2.5, "Hf155–O253": 2.67, "Hf158–O210": 2.24, "Hf173–O226": 2.18, "Hf179–O188": 2.12, "Hf179–O198": 1.95, "Hf179–O226": 2.19, "Hf179–N264": 2.38, "O229–N264": 1.24, "O237–N264": 1.22}, "broken_bonds_angstrom": {"Zn30–O226": 3.24, "Zn37–O210": 3.16, "Zn41–O257": 2.45, "Zn42–O188": 2.97, "Zn45–O198": 3.59, "Zn51–O226": 4.3, "Zn54–O255": 2.68, "O108–Hf179": 2.91, "O119–Hf171": 3.03, "Hf146–O237": 3.2, "Hf147–O229": 3.25, "Hf150–O196": 2.85, "Hf179–O229": 3.21, "Hf179–O237": 3.07}, "largest_move_of_a_host_atom_angstrom": {"within 5 Å": 2.05, "beyond": 0.89}, "localised_orbitals": [{"eV": 2.61, "spin": "both", "filling": 0.0, "share_on_the_near_atoms": 0.95, "largest_shares": {"N264": 0.43, "O237": 0.22, "O229": 0.2}}], "included_correction_for_periodic_images_eV": 1.51, "near_atoms_angstrom": {"O226": [0.24, 0.3, 0.67], "Hf179": [-1.43, -1.09, 0.37], "Hf173": [0.55, 1.98, -0.69], "Hf148": [1.99, -0.89, 0.1], "O188": [0.41, -2.14, 0.35], "N264": [-0.96, -0.62, -1.91], "O229": [-0.71, 0.53, -2.3], "O207": [2.05, 0.69, -1.37], "O242": [-2.58, 0.62, 0.19], "Zn38": [-0.3, 0.07, 2.86], "O202": [-1.34, 2.73, -0.41], "O198": [-1.57, -1.33, 2.31], "O231": [1.47, 2.89, 0.71], "O237": [-1.62, -1.29, -2.69], "O253": [-1.83, -2.98, -0.28], "O263": [3.43, 0.52, 0.75], "O214": [2.56, -2.04, -1.42], "Zn30": [2.68, 1.96, 1.99], "Zn42": [-0.88, -3.0, 2.88], "Zn45": [-4.39, 0.4, 0.91], "O259": [-0.69, -4.53, 1.54], "O134": [1.9, 3.0, 3.39], "In18": [4.29, -0.63, 2.44], "O193": [0.76, -3.48, 3.75], "O126": [4.26, 1.33, 3.13], "O257": [-5.1, -1.38, 1.32], "Hf183": [-4.84, -2.93, -0.24], "O244": [-3.86, -3.95, 1.31], "O204": [-1.35, -2.75, 5.07], "Zn41": [-4.47, -3.11, 2.94], "O222": [-4.28, -1.89, 4.59], "O223": [4.76, -3.68, 3.5], "O73": [-3.47, -4.55, 4.32], "Hf158": [-2.7, 2.3, -7.55], "Hf182": [-2.39, -0.63, -8.85], "O210": [-2.89, 1.33, -9.56], "O117": [-1.6, -1.0, -10.81], "Hf175": [-2.49, 2.8, -10.79], "Zn37": [-2.61, -0.19, -12.31], "O137": [-1.99, -1.2, 12.61], "O127": [-4.45, -0.98, -12.02], "O220": [-2.63, 1.8, -12.7]}}, "change of HSE06's formation energy in a cell of twice the area, eV": -0.11}, {"charge": "+4", "formation_energy_eV": {"HSE06": -3.46, "HISS": -5.19, "r²SCAN": 0.29}, "in_HSE06": {"net_spin_moment_mu_B": 1, "atoms": [{"atom": "N264", "bonds_angstrom": {"O237": 1.316, "O229": 1.324, "Hf179": 2.227}, "bond_angles_degrees": [110.1, 114.2, 117.3], "iao_charge": 0.08}, {"atom": "Zn30", "bonds_angstrom": {"O134": 1.918, "O231": 1.968, "O126": 2.058, "O263": 2.061}, "bond_angles_degrees": [80.6, 90.7, 95.1, 95.8, 164.4, 170.1], "iao_charge": 1.48, "iao_charge_in_the_clean_stack": 1.5}, {"atom": "O226", "bonds_angstrom": {"Hf173": 2.107, "Hf179": 2.12, "Hf148": 2.133}, "bond_angles_degrees": [101.6, 108.3, 122.2], "iao_charge": -0.82, "iao_charge_in_the_clean_stack": -1.25}, {"atom": "Zn37", "bonds_angstrom": {"O117": 1.979, "O127": 2.026, "O137": 2.026, "O220": 2.033}, "bond_angles_degrees": [101.3, 101.5, 104.6, 109.1, 113.6, 124.1], "iao_charge": 1.49, "iao_charge_in_the_clean_stack": 1.5}, {"atom": "O210", "bonds_angstrom": {"Hf175": 1.957, "Hf182": 2.145, "Hf158": 2.27}, "bond_angles_degrees": [93.5, 102.3, 147.7], "iao_charge": -0.77, "iao_charge_in_the_clean_stack": -0.84}, {"atom": "Zn38", "bonds_angstrom": {"O189": 1.873, "O198": 1.895, "O93": 1.923}, "bond_angles_degrees": [112.8, 118.6, 123.5], "iao_charge": 1.49, "iao_charge_in_the_clean_stack": 1.48}, {"atom": "Zn45", "bonds_angstrom": {"O242": 1.953, "O257": 1.971, "O255": 1.988, "O249": 2.153}, "bond_angles_degrees": [86.1, 87.6, 102.9, 114.2, 125.1, 130.5], "iao_charge": 1.52, "iao_charge_in_the_clean_stack": 1.5}, {"atom": "O198", "bonds_angstrom": {"Zn42": 1.891, "Zn38": 1.895, "Hf179": 2.025}, "bond_angles_degrees": [101.9, 103.8, 108.4], "iao_charge": -1.1, "iao_charge_in_the_clean_stack": -1.37}], "new_bonds_angstrom": {"Ga3–O67": 2.02, "Zn30–O263": 2.06, "Zn45–O255": 1.99, "Zn60–O74": 2.15, "Hf155–O253": 2.65, "Hf158–O210": 2.27, "Hf173–O226": 2.11, "Hf179–O188": 2.26, "Hf179–O198": 2.02, "Hf179–O226": 2.12, "Hf179–N264": 2.23, "O229–N264": 1.32, "O237–N264": 1.32}, "broken_bonds_angstrom": {"Zn30–O226": 3.34, "Zn37–O210": 3.14, "Zn38–O226": 2.79, "Zn45–O198": 3.5, "Zn51–O226": 4.48, "Zn54–O255": 2.64, "O119–Hf171": 3.08, "Hf147–O229": 3.22, "Hf179–O229": 3.07, "Hf179–O237": 3.01}, "largest_move_of_a_host_atom_angstrom": {"within 5 Å": 2.28, "beyond": 0.88}, "hirshfeld_spins": {"N264": 0.49, "O237": 0.19, "O229": 0.18}, "hyperfine_couplings_MHz": [{"atom": "N264", "isotope": "N-14", "isotropic": 41.0, "principal_values": [5.6, 7.0, 110.4]}, {"atom": "O237", "isotope": "O-17", "isotropic": -21.4, "principal_values": [-90.0, 11.9, 13.9]}, {"atom": "O229", "isotope": "O-17", "isotropic": -21.8, "principal_values": [-89.2, 10.6, 13.1]}, {"atom": "Hf179", "isotope": "Hf-177", "isotropic": 35.1, "principal_values": [29.8, 29.9, 45.6]}], "localised_orbitals": [{"eV": 0.85, "spin": "up", "filling": 1.0, "share_on_the_near_atoms": 0.93, "largest_shares": {"N264": 0.4, "O237": 0.23, "O229": 0.21}}, {"eV": 3.9, "spin": "down", "filling": 0.0, "share_on_the_near_atoms": 0.86, "largest_shares": {"N264": 0.41, "O237": 0.15, "O229": 0.14, "Hf179": 0.07}}], "included_correction_for_periodic_images_eV": 0.97, "near_atoms_angstrom": {"O226": [0.16, 0.23, 0.42], "Hf179": [-1.52, -1.04, 0.21], "Hf173": [0.49, 1.88, -0.85], "Hf148": [1.92, -0.92, 0.09], "N264": [-0.98, -0.74, -1.93], "O188": [0.38, -2.22, 0.52], "O229": [-0.78, 0.5, -2.34], "O207": [2.08, 0.62, -1.46], "O242": [-2.63, 0.72, 0.22], "O198": [-1.67, -1.34, 2.21], "O202": [-1.33, 2.76, -0.44], "Zn38": [-0.61, -0.04, 3.09], "O231": [1.45, 2.78, 0.58], "O263": [3.35, 0.48, 0.74], "O253": [-1.81, -3.0, -0.35], "O214": [2.51, -2.09, -1.41], "O237": [-1.76, -1.38, -2.78], "O189": [-1.04, 1.78, 3.15], "Zn30": [2.58, 1.95, 1.96], "Zn42": [-0.7, -2.95, 2.43], "Zn45": [-4.43, 0.37, 0.9], "O93": [0.48, -0.6, 4.58], "O134": [1.8, 3.07, 3.31], "O249": [-3.88, 1.64, 2.55], "O255": [-5.1, 1.66, -0.45], "O126": [4.17, 1.35, 3.12], "O257": [-5.11, -1.4, 1.43], "Hf158": [-2.66, 2.29, -7.52], "Hf182": [-2.35, -0.63, -8.84], "O210": [-2.88, 1.32, -9.56], "O117": [-1.57, -1.0, -10.81], "Hf175": [-2.47, 2.8, -10.78], "Zn37": [-2.59, -0.19, -12.3], "O137": [-1.98, -1.19, 12.62], "O127": [-4.43, -0.98, -12.01], "O220": [-2.62, 1.81, -12.7]}}, "change of HSE06's formation energy in a cell of twice the area, eV": 0.01, "higher_forms_without_the_electronic_search": {"r²SCAN": [{"eV_higher": 1.47, "net_spin_moment_mu_B": 1, "new_bonds_angstrom": {"In17–O99": 2.37, "Zn51–O93": 2.19, "O82–Hf152": 2.76, "Hf155–O253": 2.35, "Hf158–O210": 2.26, "Hf171–O202": 2.74, "Hf173–O226": 2.32, "Hf173–O260": 2.32, "Hf173–N264": 2.49, "Hf179–O188": 2.22, "Hf179–O198": 2.31, "Hf179–N264": 2.37, "O229–N264": 1.15}, "broken_bonds_angstrom": {"Zn37–O210": 3.14, "Zn42–O188": 3.02, "Zn51–O226": 3.7, "Zn54–O260": 2.78, "O70–Hf157": 2.84, "O119–Hf171": 3.31, "Hf147–O229": 3.72, "Hf166–O207": 3.01, "Hf173–O229": 3.02, "Hf179–O229": 3.15}}, {"eV_higher": 1.57, "net_spin_moment_mu_B": 1, "new_bonds_angstrom": {"In17–O99": 2.18, "Zn51–O93": 2.19, "Hf155–O253": 2.41, "Hf158–O210": 2.27, "Hf173–O226": 2.39, "Hf173–O260": 2.15, "Hf173–N264": 2.14, "Hf179–O188": 2.25, "Hf179–O198": 2.29, "O202–N264": 1.37, "O229–N264": 1.31}, "broken_bonds_angstrom": {"In17–O202": 2.54, "Zn37–O210": 3.13, "Zn42–O188": 2.98, "Zn51–O226": 3.66, "Zn54–O99": 2.83, "O70–Hf157": 2.89, "O119–Hf171": 3.25, "Hf150–O196": 2.89, "Hf166–O207": 2.97, "Hf173–O229": 3.36}}]}}, {"charge": "+3", "formation_energy_eV": {"HSE06": -1.04, "HISS": -2.24, "r²SCAN": 1.68}, "in_HSE06": {"net_spin_moment_mu_B": 2, "atoms": [{"atom": "N264", "bonds_angstrom": {"O229": 1.215, "Hf179": 2.254, "Hf173": 2.399}, "bond_angles_degrees": [113.2, 122.7, 123.8], "iao_charge": -0.18}, {"atom": "O229", "bonds_angstrom": {"N264": 1.215, "Hf178": 2.421, "Hf156": 2.82}, "bond_angles_degrees": [73.7, 116.0, 170.0], "iao_charge": -0.18, "iao_charge_in_the_clean_stack": -0.77}, {"atom": "Zn37", "bonds_angstrom": {"O117": 1.981, "O137": 2.02, "O127": 2.026, "O220": 2.034}, "bond_angles_degrees": [100.5, 101.9, 104.4, 109.3, 113.4, 124.4], "iao_charge": 1.49, "iao_charge_in_the_clean_stack": 1.5}, {"atom": "O210", "bonds_angstrom": {"Hf175": 1.96, "Hf182": 2.138, "Hf158": 2.279}, "bond_angles_degrees": [93.6, 102.1, 149.3], "iao_charge": -0.78, "iao_charge_in_the_clean_stack": -0.84}, {"atom": "Zn42", "bonds_angstrom": {"O198": 1.857, "O193": 1.924, "O259": 1.992}, "bond_angles_degrees": [89.1, 126.2, 139.7], "iao_charge": 1.46, "iao_charge_in_the_clean_stack": 1.48}, {"atom": "O188", "bonds_angstrom": {"Hf180": 2.014, "Hf148": 2.081, "Hf179": 2.282}, "bond_angles_degrees": [107.3, 120.5, 131.0], "iao_charge": -0.81, "iao_charge_in_the_clean_stack": -0.91}, {"atom": "Zn45", "bonds_angstrom": {"O242": 2.043, "O255": 2.065, "O257": 2.087, "O108": 2.131, "O249": 2.299}, "iao_charge": 1.54, "iao_charge_in_the_clean_stack": 1.5}, {"atom": "O198", "bonds_angstrom": {"Zn42": 1.857, "Zn38": 1.967, "Hf179": 2.094}, "bond_angles_degrees": [100.5, 115.3, 115.9], "iao_charge": -1.14, "iao_charge_in_the_clean_stack": -1.37}], "new_bonds_angstrom": {"Ga3–O67": 2.08, "In17–O99": 2.44, "Zn45–O108": 2.13, "Zn45–O255": 2.06, "Zn51–O93": 2.19, "Zn60–O74": 2.23, "Hf155–O253": 2.38, "Hf156–O229": 2.82, "Hf158–O210": 2.28, "Hf171–O202": 2.73, "Hf173–O226": 2.28, "Hf173–N264": 2.4, "Hf179–O188": 2.28, "Hf179–O198": 2.09, "Hf179–N264": 2.25, "O229–N264": 1.22}, "broken_bonds_angstrom": {"Zn37–O210": 3.12, "Zn42–O188": 2.88, "Zn45–O198": 3.39, "Zn51–O226": 3.72, "O119–Hf171": 3.26, "Hf147–O229": 3.77, "Hf166–O207": 3.16, "Hf173–O229": 3.09, "Hf178–O237": 2.86, "Hf179–O229": 3.1}, "largest_move_of_a_host_atom_angstrom": {"within 5 Å": 1.53, "beyond": 0.84}, "hirshfeld_spins": {"N264": 0.92, "O229": 0.71}, "hyperfine_couplings_MHz": [{"atom": "O229", "isotope": "O-17", "isotropic": -34.5, "principal_values": [-86.0, -50.3, 32.8]}, {"atom": "Hf179", "isotope": "Hf-177", "isotropic": 36.7, "principal_values": [33.2, 33.9, 42.9]}, {"atom": "N264", "isotope": "N-14", "isotropic": 16.1, "principal_values": [-13.3, 23.7, 38.0]}, {"atom": "Hf173", "isotope": "Hf-177", "isotropic": 7.8, "principal_values": [3.7, 3.8, 16.1]}], "localised_orbitals": [{"eV": 0.29, "spin": "up", "filling": 1.0, "share_on_the_near_atoms": 0.92, "largest_shares": {"N264": 0.46, "O229": 0.3}}, {"eV": 3.14, "spin": "down", "filling": 0.0, "share_on_the_near_atoms": 0.89, "largest_shares": {"N264": 0.36, "O229": 0.32, "Hf179": 0.09}}, {"eV": 3.96, "spin": "down", "filling": 0.0, "share_on_the_near_atoms": 0.84, "largest_shares": {"N264": 0.39, "O229": 0.23}}], "included_correction_for_periodic_images_eV": 0.52, "near_atoms_angstrom": {"N264": [-0.55, 0.37, -1.48], "O226": [0.99, 0.66, 1.21], "O188": [0.29, -1.8, -0.06], "Hf179": [-1.85, -1.03, -0.29], "Hf148": [2.1, -0.79, 0.06], "Hf173": [0.69, 2.17, -0.47], "Zn38": [-0.4, 0.16, 2.58], "O207": [2.15, 0.88, -1.23], "O198": [-1.61, -1.17, 1.79], "O229": [-0.3, 0.23, -2.66], "O242": [-2.64, 0.87, 0.18], "O202": [-1.21, 2.88, -0.37], "O253": [-1.92, -3.1, -0.37], "O214": [2.72, -1.97, -1.5], "O231": [1.5, 3.27, 0.86], "Zn30": [2.24, 2.0, 2.19], "Zn42": [-0.85, -2.74, 2.42], "Hf180": [0.25, -3.79, -0.41], "O108": [-4.0, -1.19, -0.68], "Zn45": [-4.51, 0.28, 0.77], "O259": [-0.58, -4.42, 1.37], "Hf178": [-2.1, 0.73, -4.2], "O193": [0.5, -3.33, 3.65], "O249": [-4.04, 1.7, 2.52], "Hf156": [0.76, -0.13, -5.25], "O255": [-5.01, 1.83, -0.5], "O257": [-5.1, -1.5, 1.67], "Hf158": [-2.63, 2.22, -7.51], "Hf182": [-2.34, -0.7, -8.85], "O210": [-2.84, 1.25, -9.56], "O117": [-1.55, -1.05, -10.82], "Hf175": [-2.46, 2.75, -10.76], "Zn37": [-2.58, -0.22, -12.29], "O137": [-1.99, -1.23, 12.62], "O127": [-4.42, -1.03, -12.01], "O220": [-2.63, 1.77, -12.7]}}, "higher_forms_without_the_electronic_search": {"HSE06": [{"eV_higher": 0.19, "net_spin_moment_mu_B": 0, "new_bonds_angstrom": {"Ga3–O67": 2.08, "Zn30–O263": 2.08, "Zn45–O255": 2.04, "Zn51–O93": 2.21, "Zn60–O74": 2.22, "Hf155–O253": 2.51, "Hf158–O210": 2.29, "Hf171–O202": 2.68, "Hf173–O226": 2.11, "Hf179–O188": 2.54, "Hf179–O198": 2.12, "Hf179–O226": 2.37, "Hf179–N264": 2.14, "O229–N264": 1.45, "O237–N264": 1.44}, "broken_bonds_angstrom": {"Zn30–O226": 3.22, "Zn37–O210": 3.14, "Zn45–O198": 3.26, "Zn51–O226": 4.19, "Zn54–O255": 2.57, "O119–Hf171": 3.15, "Hf146–O237": 3.13, "Hf147–O229": 2.98}}], "r²SCAN": [{"eV_higher": 0.16, "net_spin_moment_mu_B": 2, "new_bonds_angstrom": {"In18–O222": 2.46, "Zn30–O263": 2.15, "Zn49–O100": 2.25, "Zn51–O93": 2.09, "Zn51–O110": 2.13, "Zn52–O126": 2.15, "Zn54–O120": 2.05, "Zn60–O74": 1.95, "O94–Hf173": 2.1, "Hf148–N264": 2.51, "Hf155–O202": 2.35, "Hf171–O227": 2.44, "Hf179–N264": 2.54, "O207–N264": 1.26}, "broken_bonds_angstrom": {"In18–O263": 3.98, "Zn30–O126": 3.42, "Zn41–O222": 2.76, "Zn51–O197": 3.49, "Zn51–O226": 3.46, "Zn54–O69": 2.77, "Zn54–O255": 3.15, "Zn60–O223": 3.26, "O94–Hf178": 3.21, "Hf147–O242": 3.57, "Hf148–O207": 3.15, "Hf151–O207": 3.66, "Hf155–O186": 3.04, "Hf166–O207": 3.08}}, {"eV_higher": 0.26, "net_spin_moment_mu_B": 2, "new_bonds_angstrom": {"In18–O222": 2.46, "Zn30–O263": 2.16, "Zn49–O100": 2.25, "Zn51–O93": 2.09, "Zn51–O110": 2.13, "Zn52–O126": 2.15, "Zn54–O120": 2.05, "Zn60–O74": 1.95, "O94–Hf173": 2.1, "Hf155–O202": 2.34, "Hf171–O227": 2.45, "Hf173–N264": 2.28, "Hf179–O207": 2.48, "O207–N264": 1.26}, "broken_bonds_angstrom": {"In18–O263": 3.99, "Zn30–O126": 3.42, "Zn41–O222": 2.76, "Zn51–O197": 3.49, "Zn51–O226": 3.48, "Zn54–O69": 2.77, "Zn54–O255": 3.14, "Zn60–O223": 3.26, "O94–Hf178": 3.2, "Hf147–O242": 3.58, "Hf151–O207": 4.46, "Hf155–O186": 3.04, "Hf166–O207": 3.73}}, {"eV_higher": 0.26, "net_spin_moment_mu_B": 0, "new_bonds_angstrom": {"Zn30–O263": 2.07, "Zn45–O255": 2.03, "Zn51–O93": 2.2, "Hf155–O253": 2.51, "Hf158–O210": 2.3, "Hf171–O202": 2.68, "Hf173–O226": 2.11, "Hf179–O188": 2.52, "Hf179–O198": 2.12, "Hf179–O226": 2.37, "Hf179–N264": 2.15, "O229–N264": 1.48, "O237–N264": 1.46}, "broken_bonds_angstrom": {"Zn30–O226": 3.23, "Zn37–O210": 3.13, "Zn45–O198": 3.25, "Zn51–O226": 4.21, "Zn54–O255": 2.58, "O119–Hf171": 3.17, "Hf146–O237": 3.1, "Hf147–O229": 2.95}}, {"eV_higher": 0.31, "net_spin_moment_mu_B": 2, "new_bonds_angstrom": {"In17–O99": 2.4, "Zn51–O93": 2.2, "O82–Hf152": 2.8, "Hf155–O253": 2.39, "Hf156–O229": 2.76, "Hf158–O210": 2.29, "Hf171–O202": 2.75, "Hf173–O226": 2.29, "Hf173–N264": 2.4, "Hf179–O188": 2.25, "Hf179–O198": 2.25, "Hf179–N264": 2.23, "O229–N264": 1.23}, "broken_bonds_angstrom": {"Zn37–O210": 3.1, "Zn42–O188": 2.79, "Zn51–O226": 3.67, "O119–Hf171": 3.32, "Hf147–O229": 3.83, "Hf166–O207": 3.16, "Hf173–O229": 3.09, "Hf179–O229": 3.07}}, {"eV_higher": 0.35, "net_spin_moment_mu_B": 0, "new_bonds_angstrom": {"In17–N264": 2.31, "Zn30–O263": 2.14, "Zn51–O93": 2.24, "Zn60–O74": 2.16, "Hf155–O253": 2.67, "Hf171–O202": 2.49, "Hf173–N264": 2.18, "Hf179–O188": 2.25, "Hf179–O198": 2.57, "Hf183–O253": 2.79, "O226–N264": 1.46, "O231–N264": 1.45}, "broken_bonds_angstrom": {"Zn42–O188": 2.93, "Zn51–O226": 3.5, "Zn57–O231": 2.48, "O119–Hf171": 3.27, "Hf147–O229": 3.07}}, {"eV_higher": 0.44, "net_spin_moment_mu_B": 0, "new_bonds_angstrom": {"In17–O99": 2.42, "Zn51–O93": 2.21, "Hf155–O253": 2.37, "Hf158–O210": 2.3, "Hf171–O202": 2.73, "Hf173–O226": 2.4, "Hf173–N264": 2.25, "Hf179–O188": 2.27, "Hf179–O198": 2.25, "Hf179–N264": 2.17, "O229–N264": 1.23}, "broken_bonds_angstrom": {"Zn37–O210": 3.1, "Zn42–O188": 2.91, "Zn51–O226": 3.6, "O119–Hf171": 3.27, "Hf147–O229": 3.39, "Hf166–O207": 3.08, "Hf179–O229": 3.07}}, {"eV_higher": 0.54, "net_spin_moment_mu_B": 0, "new_bonds_angstrom": {"Zn45–O108": 2.09, "Zn45–O255": 2.07, "Zn45–O263": 2.14, "Zn60–O74": 2.12, "Hf179–N264": 2.23, "O188–N264": 1.42, "O198–N264": 1.46}, "broken_bonds_angstrom": {"Zn42–O188": 2.5, "Zn45–O198": 4.24, "Zn45–O249": 3.0, "Zn51–O226": 2.88, "Hf147–O229": 3.06, "Hf166–O207": 3.11, "Hf181–O251": 2.84}}, {"eV_higher": 0.65, "net_spin_moment_mu_B": 0, "new_bonds_angstrom": {"In17–O99": 2.22, "Zn51–O93": 2.19, "Hf155–O253": 2.46, "Hf173–O226": 2.54, "Hf173–O260": 2.29, "Hf173–N264": 2.14, "Hf179–O188": 2.3, "Hf179–O198": 2.31, "Hf179–N264": 2.24, "O202–N264": 1.48, "O229–N264": 1.41}, "broken_bonds_angstrom": {"Zn42–O188": 2.79, "Zn51–O226": 3.49, "Zn54–O99": 2.8, "O119–Hf171": 3.21, "Hf147–O229": 2.91, "Hf166–O207": 2.99, "Hf173–O229": 3.13}}, {"eV_higher": 0.8, "net_spin_moment_mu_B": 0, "new_bonds_angstrom": {"In18–O222": 2.46, "Zn30–O263": 2.09, "Zn49–O100": 2.26, "Zn51–O93": 2.12, "Zn51–O110": 2.14, "Zn52–O126": 2.12, "Zn54–O120": 2.06, "Zn60–O74": 1.95, "O94–Hf173": 2.11, "Hf148–N264": 2.3, "Hf155–O202": 2.33, "Hf171–O227": 2.46, "Hf179–N264": 2.41, "O207–N264": 1.27}, "broken_bonds_angstrom": {"In18–O263": 3.87, "Zn30–O126": 3.44, "Zn41–O222": 2.78, "Zn51–O197": 3.33, "Zn51–O226": 4.01, "Zn54–O69": 2.8, "Zn54–O255": 3.16, "Zn60–O223": 3.27, "O94–Hf178": 3.21, "Hf147–O242": 3.51, "Hf148–O207": 2.84, "Hf151–O207": 3.62, "Hf155–O186": 3.01, "Hf166–O207": 3.34}}]}}, {"charge": "+2", "formation_energy_eV": {"HSE06": 0.83, "HISS": -0.01, "r²SCAN": 2.77}, "in_HSE06": {"net_spin_moment_mu_B": 1, "atoms": [{"atom": "N264", "bonds_angstrom": {"O207": 1.339, "Hf148": 2.392, "Hf179": 2.394}, "bond_angles_degrees": [104.8, 118.5, 124.8], "iao_charge": -0.44}, {"atom": "O207", "bonds_angstrom": {"N264": 1.339, "Hf173": 2.143}, "bond_angles_degrees": [80.3], "iao_charge": -0.39, "iao_charge_in_the_clean_stack": -0.86}, {"atom": "In18", "bonds_angstrom": {"O252": 2.054, "O197": 2.081, "O257": 2.11, "O126": 2.131}, "bond_angles_degrees": [79.7, 85.3, 101.2, 117.5, 118.8, 155.1], "iao_charge": 1.1, "iao_charge_in_the_clean_stack": 1.07}, {"atom": "O263", "bonds_angstrom": {"Hf151": 2.023, "Zn30": 2.052, "Hf148": 2.106}, "bond_angles_degrees": [91.2, 125.6, 139.8], "iao_charge": -0.94, "iao_charge_in_the_clean_stack": -0.84}, {"atom": "Zn30", "bonds_angstrom": {"O231": 1.902, "O134": 1.96, "O226": 1.988, "O263": 2.052}, "bond_angles_degrees": [85.9, 92.1, 104.6, 106.3, 135.8, 137.2], "iao_charge": 1.49, "iao_charge_in_the_clean_stack": 1.5}, {"atom": "O126", "bonds_angstrom": {"Ga2": 1.828, "Zn52": 2.022, "In18": 2.131}, "bond_angles_degrees": [103.5, 126.6, 127.4], "iao_charge": -0.96, "iao_charge_in_the_clean_stack": -0.95}, {"atom": "Zn41", "bonds_angstrom": {"O244": 1.912, "O223": 1.917, "O73": 2.026, "O257": 2.141}, "bond_angles_degrees": [81.7, 93.2, 97.2, 116.0, 125.7, 147.9], "iao_charge": 1.51, "iao_charge_in_the_clean_stack": 1.51}, {"atom": "O222", "bonds_angstrom": {"Ga5": 1.877, "Zn65": 1.946, "Zn60": 2.178}, "bond_angles_degrees": [86.7, 104.7, 111.6], "iao_charge": -1.08, "iao_charge_in_the_clean_stack": -1.16}], "new_bonds_angstrom": {"Ga3–O67": 1.98, "Zn30–O263": 2.05, "Zn51–O93": 2.01, "Zn51–O110": 2.19, "Zn52–O126": 2.02, "Zn52–O134": 2.11, "Zn52–O226": 2.15, "Zn54–O120": 2.04, "Zn60–O74": 1.98, "O94–Hf173": 2.15, "Hf148–N264": 2.39, "Hf155–O202": 2.39, "Hf171–O227": 2.45, "Hf179–N264": 2.39, "O207–N264": 1.34}, "broken_bonds_angstrom": {"In18–O263": 3.81, "Zn30–O126": 3.36, "Zn41–O222": 2.73, "Zn51–O197": 3.61, "Zn51–O226": 3.23, "Zn52–O93": 2.54, "Zn52–O235": 3.44, "Zn52–O252": 2.55, "Zn54–O69": 2.76, "Zn54–O255": 3.12, "Zn60–O223": 3.2, "O94–Hf178": 3.24, "Hf147–O242": 3.47, "Hf148–O207": 3.03, "Hf151–O207": 3.53, "Hf155–O186": 3.02, "Hf166–O207": 2.98}, "largest_move_of_a_host_atom_angstrom": {"within 5 Å": 1.05, "beyond": 1.49}, "hirshfeld_spins": {"N264": 0.5, "O207": 0.33}, "hyperfine_couplings_MHz": [{"atom": "O207", "isotope": "O-17", "isotropic": -32.9, "principal_values": [-153.3, 25.1, 29.4]}, {"atom": "Hf179", "isotope": "Hf-177", "isotropic": 71.0, "principal_values": [64.8, 65.2, 83.0]}, {"atom": "N264", "isotope": "N-14", "isotropic": 17.8, "principal_values": [-12.4, -10.1, 76.0]}, {"atom": "Hf173", "isotope": "Hf-177", "isotropic": -13.2, "principal_values": [-14.7, -13.9, -10.8]}], "localised_orbitals": [{"eV": 0.18, "spin": "up", "filling": 1.0, "share_on_the_near_atoms": 0.9, "largest_shares": {"N264": 0.46, "O207": 0.31}}, {"eV": 0.5, "spin": "up", "filling": 1.0, "share_on_the_near_atoms": 0.89, "largest_shares": {"N264": 0.44, "O207": 0.25}}, {"eV": 0.8, "spin": "down", "filling": 1.0, "share_on_the_near_atoms": 0.9, "largest_shares": {"N264": 0.45, "O207": 0.26}}, {"eV": 3.42, "spin": "down", "filling": 0.0, "share_on_the_near_atoms": 0.9, "largest_shares": {"N264": 0.44, "O207": 0.27}}], "included_correction_for_periodic_images_eV": 0.13, "near_atoms_angstrom": {"N264": [0.42, 0.16, -0.7], "Hf179": [-1.85, -0.57, -0.9], "O207": [1.03, 0.65, -1.79], "Hf148": [2.14, -1.0, 0.49], "O242": [-2.33, 0.32, 0.75], "O188": [0.64, -2.28, 0.93], "Hf173": [-0.15, 2.35, -1.25], "O226": [1.55, 0.02, 2.27], "O229": [-1.77, 1.14, -1.97], "Zn30": [1.87, 1.8, 1.44], "O253": [-1.51, -2.56, -0.68], "Zn38": [-0.21, -0.16, 3.11], "O231": [0.87, 3.0, 0.37], "O263": [3.15, 0.82, 0.17], "O214": [2.47, -1.96, -1.4], "O202": [-1.82, 3.02, -0.07], "O198": [-1.71, -1.36, 2.98], "Zn42": [-0.69, -2.8, 2.41], "O197": [3.47, -2.15, 1.43], "O134": [1.98, 2.67, 3.2], "Zn52": [2.47, 0.79, 4.05], "Hf151": [4.35, 1.7, -1.2], "O257": [-4.72, -1.87, 1.68], "O244": [-3.53, -4.15, 1.0], "O126": [4.38, 0.72, 3.4], "In18": [4.67, -1.33, 2.92], "O252": [3.45, -1.5, 4.56], "Zn41": [-4.29, -3.7, 2.7], "Ga2": [-5.33, 1.99, 3.67], "O222": [-4.5, -1.88, 4.72], "Ga5": [-3.28, -3.12, 5.42], "Zn65": [-4.39, -0.16, 5.63], "O223": [4.92, -4.09, 3.27], "O73": [-3.46, -4.61, 4.31], "Zn60": [4.67, -2.21, 5.85]}}, "higher_forms_without_the_electronic_search": {"HSE06": [{"eV_higher": 0.27, "net_spin_moment_mu_B": 1, "new_bonds_angstrom": {"Ga3–O67": 2.13, "Zn51–O93": 2.25, "O82–Hf152": 2.79, "Hf155–O253": 2.44, "Hf158–O210": 2.33, "Hf171–O202": 2.69, "Hf173–O226": 2.46, "Hf173–N264": 2.2, "Hf179–O188": 2.69, "Hf179–O198": 2.21, "Hf179–N264": 2.08, "O229–N264": 1.31}, "broken_bonds_angstrom": {"Zn37–O210": 3.08, "Zn51–O226": 3.54, "O119–Hf171": 3.36, "Hf147–O229": 3.37, "Hf166–O207": 2.99, "Hf179–O229": 3.03}}], "r²SCAN": [{"eV_higher": 0.18, "net_spin_moment_mu_B": 1, "new_bonds_angstrom": {"Hf148–N264": 2.19, "Hf179–N264": 2.22, "O188–N264": 1.37}, "broken_bonds_angstrom": {"Zn42–O188": 2.42, "Hf147–O229": 2.93, "Hf166–O207": 2.85}}, {"eV_higher": 0.23, "net_spin_moment_mu_B": 1, "new_bonds_angstrom": {"In17–O231": 2.12, "In17–N264": 2.27, "Zn51–O93": 2.24, "Zn60–O74": 2.15, "Hf155–O253": 2.6, "Hf171–O202": 2.39, "Hf173–N264": 2.53, "Hf179–O188": 2.19, "Hf179–O198": 2.59, "Hf179–N264": 2.26, "O242–N264": 1.4}, "broken_bonds_angstrom": {"In17–O242": 3.01, "In17–O249": 4.28, "Zn42–O188": 3.01, "Zn51–O226": 2.92, "Zn60–O223": 2.55, "O119–Hf171": 3.29, "Hf147–O229": 3.17, "Hf166–O207": 3.01}}, {"eV_higher": 0.62, "net_spin_moment_mu_B": 1, "new_bonds_angstrom": {"Hf148–N264": 2.43, "Hf155–O253": 2.76, "Hf173–N264": 2.24, "Hf179–O198": 2.45, "Hf179–N264": 2.14, "O229–N264": 1.39}, "broken_bonds_angstrom": {"O119–Hf171": 3.26, "Hf147–O229": 3.34, "Hf166–O207": 2.92, "Hf178–O229": 2.99}}, {"eV_higher": 1.01, "net_spin_moment_mu_B": 1, "new_bonds_angstrom": {"In18–O222": 2.45, "Zn30–O263": 2.06, "Zn49–O100": 2.29, "Zn51–O93": 2.04, "Zn51–O110": 2.15, "Zn52–O126": 2.08, "Zn52–O226": 2.18, "Zn54–O120": 2.06, "Zn60–O74": 1.95, "O82–Hf152": 2.65, "O94–Hf173": 2.72, "Hf148–N264": 2.21, "Hf155–O202": 2.22, "Hf179–N264": 2.28, "O188–N264": 1.39}, "broken_bonds_angstrom": {"In18–O263": 3.6, "Zn30–O126": 3.25, "Zn41–O222": 2.77, "Zn42–O188": 2.4, "Zn51–O197": 3.37, "Zn51–O226": 3.17, "Zn52–O235": 2.98, "Zn54–O69": 2.8, "Zn54–O255": 3.01, "Zn60–O223": 3.28, "O88–Hf152": 3.01, "Hf147–O229": 3.33, "Hf147–O242": 3.17, "Hf148–O207": 2.93, "Hf155–O186": 3.07, "Hf173–O202": 3.06, "Hf181–O251": 2.9}}]}}, {"charge": "+1", "formation_energy_eV": {"HSE06": 2.86, "HISS": 2.82, "r²SCAN": 3.79}, "in_HSE06": {"net_spin_moment_mu_B": 0, "atoms": [{"atom": "N264", "bonds_angstrom": {"O226": 1.457, "Hf173": 2.119, "Hf148": 2.287, "Hf179": 2.327, "In17": 2.487}, "iao_charge": -0.57}, {"atom": "In17", "bonds_angstrom": {"O189": 2.079, "O202": 2.116, "O105": 2.12, "O231": 2.275, "O242": 2.373, "N264": 2.487}, "iao_charge": 1.12, "iao_charge_in_the_clean_stack": 1.13}, {"atom": "O249", "bonds_angstrom": {"Ga2": 1.878, "Zn45": 1.946, "Zn23": 1.984}, "bond_angles_degrees": [94.1, 120.1, 144.2], "iao_charge": -1.15, "iao_charge_in_the_clean_stack": -1.04}, {"atom": "Zn42", "bonds_angstrom": {"O198": 1.903, "O259": 1.963, "O193": 1.99}, "bond_angles_degrees": [86.2, 131.0, 142.8], "iao_charge": 1.47, "iao_charge_in_the_clean_stack": 1.48}, {"atom": "O188", "bonds_angstrom": {"Hf180": 1.994, "Hf148": 2.034, "Hf179": 2.327}, "bond_angles_degrees": [111.5, 113.5, 123.3], "iao_charge": -0.81, "iao_charge_in_the_clean_stack": -0.91}, {"atom": "Zn51", "bonds_angstrom": {"O193": 1.848, "O252": 1.894, "O197": 2.158, "O93": 2.258}, "bond_angles_degrees": [86.6, 90.6, 92.6, 107.3, 124.2, 160.6], "iao_charge": 1.46, "iao_charge_in_the_clean_stack": 1.48}, {"atom": "O226", "bonds_angstrom": {"N264": 1.457, "Zn38": 1.993, "Zn30": 2.109, "Hf148": 2.19}, "bond_angles_degrees": [74.7, 96.7, 103.1, 106.0, 121.6, 139.8], "iao_charge": -0.74, "iao_charge_in_the_clean_stack": -1.25}, {"atom": "O70", "bonds_angstrom": {"Hf177": 2.036, "Hf151": 2.042, "Hf157": 2.498}, "bond_angles_degrees": [98.2, 107.4, 141.0], "iao_charge": -0.8, "iao_charge_in_the_clean_stack": -0.83}], "new_bonds_angstrom": {"Ga3–O67": 2.07, "In17–O231": 2.27, "In17–N264": 2.49, "Zn30–O263": 2.08, "Zn51–O93": 2.26, "Zn52–O126": 2.17, "Zn60–O74": 2.21, "O94–Hf153": 2.52, "Hf148–N264": 2.29, "Hf155–O253": 2.68, "Hf171–O202": 2.26, "Hf173–N264": 2.12, "Hf179–O188": 2.33, "Hf179–O198": 2.29, "Hf179–N264": 2.33, "Hf183–O253": 2.77, "O226–N264": 1.46}, "broken_bonds_angstrom": {"In17–O249": 3.93, "Zn42–O188": 2.4, "Zn51–O226": 3.24, "O70–Hf153": 2.88, "O75–Hf165": 3.0, "O119–Hf171": 3.4, "Hf147–O229": 3.06}, "largest_move_of_a_host_atom_angstrom": {"within 5 Å": 1.08, "beyond": 0.76}, "localised_orbitals": [{"eV": 0.27, "spin": "both", "filling": 1.0, "share_on_the_near_atoms": 0.83, "largest_shares": {"N264": 0.39, "O226": 0.16, "O242": 0.07}}, {"eV": 0.54, "spin": "both", "filling": 1.0, "share_on_the_near_atoms": 0.85, "largest_shares": {"N264": 0.44, "O226": 0.15}}], "included_correction_for_periodic_images_eV": 0.08, "near_atoms_angstrom": {"N264": [0.03, 0.55, 0.41], "O226": [0.76, 0.28, 1.64], "Hf179": [-1.7, -0.75, -0.45], "O188": [0.21, -1.94, 0.13], "Hf148": [1.87, -0.77, 0.07], "O229": [-0.96, 0.61, -1.93], "Hf173": [0.46, 1.86, -1.19], "O207": [2.08, 0.66, -1.54], "O198": [-1.94, -1.06, 1.8], "O242": [-2.7, 1.08, 0.26], "Zn38": [-0.69, -0.07, 2.97], "In17": [-1.14, 2.59, 1.22], "O231": [0.99, 2.97, 0.54], "Zn30": [2.11, 1.88, 1.88], "O202": [-1.32, 3.1, -0.82], "O253": [-1.97, -2.87, -0.46], "Zn42": [-0.99, -2.7, 2.07], "O214": [2.6, -1.99, -1.4], "O197": [2.65, -1.92, 1.7], "O189": [-1.17, 1.8, 3.15], "Hf180": [0.19, -3.83, -0.49], "Zn45": [-3.82, -0.01, 1.5], "Hf151": [4.05, 1.56, -1.24], "Zn51": [1.73, -2.08, 3.64], "O93": [0.39, -0.51, 4.55], "O259": [-0.67, -4.46, 1.28], "O193": [0.3, -3.24, 3.48], "O105": [-2.05, 4.37, 1.92], "O249": [-4.31, 1.11, 3.01], "Zn23": [-2.91, 1.91, 4.16], "O252": [3.3, -1.27, 4.33], "O70": [4.03, 2.5, -3.05], "Hf177": [2.83, 4.13, -2.88], "Ga2": [5.3, 2.15, 3.74], "Hf157": [3.65, 2.03, -5.47]}}, "higher_forms_without_the_electronic_search": {"HSE06": [{"eV_higher": 0.06, "net_spin_moment_mu_B": 0, "new_bonds_angstrom": {"Ga3–O67": 2.1, "In17–O231": 2.13, "In17–N264": 2.19, "Zn38–N264": 2.17, "Zn51–O93": 2.18, "Hf155–O253": 2.63, "Hf171–O202": 2.26, "Hf173–N264": 2.28, "Hf179–O188": 2.18, "Hf179–O198": 2.57, "Hf179–N264": 2.24, "O242–N264": 1.5}, "broken_bonds_angstrom": {"In17–O242": 2.86, "In17–O249": 3.87, "Zn38–O93": 2.33, "Zn42–O188": 3.05, "O119–Hf171": 3.36, "Hf147–O229": 3.23, "Hf166–O207": 3.12}}], "r²SCAN": [{"eV_higher": 0.14, "net_spin_moment_mu_B": 0, "new_bonds_angstrom": {"In17–O231": 2.14, "In17–N264": 2.2, "Zn38–N264": 2.18, "Zn51–O93": 2.17, "Hf155–O253": 2.63, "Hf171–O202": 2.28, "Hf173–N264": 2.29, "Hf179–O188": 2.18, "Hf179–O198": 2.6, "Hf179–N264": 2.24, "O242–N264": 1.54}, "broken_bonds_angstrom": {"In17–O242": 2.87, "In17–O249": 3.98, "Zn42–O188": 3.06, "Zn51–O226": 2.51, "O119–Hf171": 3.35, "Hf147–O229": 3.21, "Hf166–O207": 3.1}}, {"eV_higher": 0.24, "net_spin_moment_mu_B": 0, "new_bonds_angstrom": {"Zn30–O263": 2.19, "Hf148–N264": 2.14, "Hf173–N264": 2.14, "Hf179–O198": 2.48, "Hf179–N264": 2.31, "O226–N264": 1.51}, "broken_bonds_angstrom": {"Zn51–O226": 3.1, "O119–Hf171": 3.09, "Hf147–O229": 2.94}}, {"eV_higher": 0.28, "net_spin_moment_mu_B": 0, "new_bonds_angstrom": {"Hf148–N264": 2.09, "Hf155–O253": 2.8, "Hf179–N264": 2.1, "O188–N264": 1.51}, "broken_bonds_angstrom": {"O119–Hf171": 3.05, "Hf147–O229": 2.86}}, {"eV_higher": 0.44, "net_spin_moment_mu_B": 0, "new_bonds_angstrom": {"In18–O222": 2.48, "Zn30–O263": 2.04, "Zn49–O100": 2.29, "Zn51–O93": 2.01, "Zn51–O110": 2.23, "Zn52–O126": 2.02, "Zn52–O134": 2.18, "Zn52–O226": 2.09, "Zn54–O120": 2.04, "Zn60–O74": 1.97, "O94–Hf173": 2.24, "Hf148–N264": 2.33, "Hf155–O202": 2.41, "Hf171–O227": 2.61, "Hf173–N264": 2.26, "Hf179–N264": 2.17, "O207–N264": 1.52}, "broken_bonds_angstrom": {"In18–O263": 3.85, "Zn30–O126": 3.39, "Zn41–O222": 2.8, "Zn51–O197": 3.51, "Zn51–O226": 3.18, "Zn52–O93": 2.59, "Zn52–O235": 3.43, "Zn52–O252": 2.43, "Zn54–O69": 2.75, "Zn54–O255": 3.18, "Zn60–O223": 3.22, "O88–Hf152": 2.96, "O94–Hf178": 3.25, "O135–Hf166": 2.86, "Hf146–O237": 3.17, "Hf147–O242": 3.48, "Hf148–O207": 3.05, "Hf151–O207": 3.45, "Hf155–O186": 3.05}}, {"eV_higher": 0.55, "net_spin_moment_mu_B": 0, "new_bonds_angstrom": {"Hf148–N264": 2.07, "Hf173–N264": 2.18, "Hf179–O198": 2.66, "Hf179–N264": 2.17, "O207–N264": 1.56}, "broken_bonds_angstrom": {"Hf151–O207": 3.16, "Hf166–O207": 2.93}}, {"eV_higher": 0.59, "net_spin_moment_mu_B": 0, "new_bonds_angstrom": {"Hf148–N264": 2.24, "Hf171–O202": 2.73, "Hf173–N264": 2.13, "Hf179–O198": 2.39, "Hf179–N264": 2.11, "O229–N264": 1.58}, "broken_bonds_angstrom": {"O119–Hf171": 3.23, "Hf147–O229": 3.45, "Hf178–O229": 2.91}}, {"eV_higher": 0.9, "net_spin_moment_mu_B": 2, "new_bonds_angstrom": {"Hf148–N264": 2.23, "Hf173–N264": 2.37, "Hf179–N264": 2.22}, "broken_bonds_angstrom": {"Hf147–O229": 2.92}}, {"eV_higher": 0.95, "net_spin_moment_mu_B": 0, "new_bonds_angstrom": {"Zn30–O263": 2.07, "Zn45–O108": 2.29, "Zn51–O93": 2.02, "Zn52–O126": 2.04, "Zn52–O134": 2.17, "Zn54–O120": 1.99, "O94–Hf173": 2.51, "O108–Hf152": 2.27, "O112–Hf179": 2.09, "O119–Hf179": 2.31, "O133–Hf166": 2.68, "Hf148–N264": 2.13, "Hf155–O202": 2.4, "Hf171–O202": 2.64, "Hf173–O242": 2.32, "Hf173–N264": 2.19, "Hf179–O214": 2.38, "Hf179–N264": 2.19, "Hf181–O237": 2.32, "Hf183–O197": 2.3, "O207–N264": 1.54}, "broken_bonds_angstrom": {"Zn30–O126": 3.13, "Zn45–O249": 3.45, "Zn51–O197": 3.69, "Zn52–O93": 2.65, "Zn52–O235": 3.05, "Zn54–O69": 2.62, "Zn54–O255": 3.04, "Zn60–O223": 2.54, "O108–Hf179": 3.9, "O119–Hf171": 2.98, "Hf147–O229": 3.79, "Hf179–O242": 3.65, "Hf181–O251": 2.84}}]}}, {"charge": "0", "formation_energy_eV": {"HSE06": 5.34, "HISS": 5.45, "r²SCAN": 5.24}, "in_HSE06": {"net_spin_moment_mu_B": 1, "atoms": [{"atom": "N264", "bonds_angstrom": {"Hf179": 2.136, "Hf148": 2.144, "Hf173": 2.154}, "bond_angles_degrees": [101.7, 104.0, 135.9], "iao_charge": -0.7}, {"atom": "Hf147", "bonds_angstrom": {"O255": 2.064, "O99": 2.108, "O94": 2.133, "O224": 2.137, "O242": 2.188, "O202": 2.191, "O69": 2.254}, "iao_charge": 1.5, "iao_charge_in_the_clean_stack": 1.51}, {"atom": "O229", "bonds_angstrom": {"Hf179": 2.037, "Hf178": 2.09, "Hf173": 2.167}, "bond_angles_degrees": [106.9, 111.3, 141.5], "iao_charge": -0.76, "iao_charge_in_the_clean_stack": -0.77}], "new_bonds_angstrom": {"Hf148–N264": 2.14, "Hf173–N264": 2.15, "Hf179–N264": 2.14}, "broken_bonds_angstrom": {"Hf147–O229": 2.86}, "largest_move_of_a_host_atom_angstrom": {"within 5 Å": 0.28, "beyond": 0.3}, "hirshfeld_spins": {"N264": 0.7}, "hyperfine_couplings_MHz": [{"atom": "N264", "isotope": "N-14", "isotropic": 27.4, "principal_values": [-8.9, -8.6, 99.7]}, {"atom": "O229", "isotope": "O-17", "isotropic": -21.1, "principal_values": [-39.6, -12.0, -11.7]}, {"atom": "O226", "isotope": "O-17", "isotropic": -15.1, "principal_values": [-31.9, -6.8, -6.7]}, {"atom": "O207", "isotope": "O-17", "isotropic": -10.3, "principal_values": [-22.3, -4.5, -4.3]}], "localised_orbitals": [{"eV": 0.25, "spin": "down", "filling": 1.0, "share_on_the_near_atoms": 0.67, "largest_shares": {"N264": 0.25, "O226": 0.09, "O198": 0.09, "O207": 0.05}}, {"eV": 0.44, "spin": "down", "filling": 1.0, "share_on_the_near_atoms": 0.78, "largest_shares": {"N264": 0.44, "O188": 0.16}}, {"eV": 3.26, "spin": "down", "filling": 0.0, "share_on_the_near_atoms": 0.45, "largest_shares": {"N264": 0.28}}, {"eV": 3.41, "spin": "down", "filling": 0.0, "share_on_the_near_atoms": 0.47, "largest_shares": {"N264": 0.3}}], "included_correction_for_periodic_images_eV": 0.0, "near_atoms_angstrom": {"N264": [0.0, 0.0, 0.0], "Hf179": [-1.87, -0.6, -0.85], "Hf148": [1.96, -0.85, 0.17], "Hf173": [0.42, 1.88, -0.96], "O229": [-1.07, 0.8, -2.1], "O207": [2.05, 0.62, -1.57], "O226": [1.51, -0.04, 2.21], "O188": [0.8, -2.45, 0.78], "Zn38": [-0.33, 0.06, 2.86], "O198": [-1.77, -1.01, 2.09], "O242": [-2.86, 0.92, 0.17], "O231": [1.39, 2.66, 0.59], "O253": [-1.54, -2.62, -0.58], "O202": [-1.32, 2.94, -0.36], "Zn42": [-0.78, -2.62, 2.02], "O214": [2.47, -2.1, -1.41], "Zn30": [2.24, 1.78, 2.13], "Hf147": [-3.24, 2.48, -1.31], "Hf178": [-2.04, 0.81, -3.95], "O94": [-1.99, 3.02, -2.95], "O224": [-3.81, 1.1, -2.84], "O99": [-3.74, 4.14, -0.11], "O255": [-5.18, 2.12, -0.7], "O69": [-4.37, 3.91, -2.64]}}, "change of HSE06's formation energy in a cell of twice the area, eV": -0.01, "higher_forms_without_the_electronic_search": {"r²SCAN": [{"eV_higher": 0.56, "net_spin_moment_mu_B": 1, "new_bonds_angstrom": {"In17–N264": 2.31, "Zn38–N264": 2.16, "Zn51–O93": 2.25, "O94–Hf153": 2.8, "Hf155–O202": 2.83, "Hf171–O202": 2.52, "Hf173–N264": 2.18, "Hf179–N264": 2.27}, "broken_bonds_angstrom": {"O119–Hf171": 3.25, "Hf147–O229": 3.09, "Hf166–O207": 3.08}}]}}, {"charge": "−1", "formation_energy_eV": {"HSE06": 7.46, "HISS": 8.25, "r²SCAN": 6.53}, "in_HSE06": {"net_spin_moment_mu_B": 0, "atoms": [{"atom": "N264", "bonds_angstrom": {"Zn38": 2.069, "Hf173": 2.074, "Hf179": 2.092, "Hf148": 2.139}, "bond_angles_degrees": [94.6, 101.1, 101.7, 110.6, 120.4, 130.1], "iao_charge": -1.07}, {"atom": "Zn38", "bonds_angstrom": {"O226": 1.968, "O198": 1.981, "O189": 1.998, "N264": 2.069}, "bond_angles_degrees": [85.7, 96.9, 105.4, 110.7, 120.8, 135.9], "iao_charge": 1.47, "iao_charge_in_the_clean_stack": 1.48}, {"atom": "O93", "bonds_angstrom": {"Ga1": 1.771, "Zn52": 1.918, "Zn51": 2.229}, "bond_angles_degrees": [81.4, 130.4, 133.5], "iao_charge": -1.12, "iao_charge_in_the_clean_stack": -1.14}], "new_bonds_angstrom": {"Zn38–N264": 2.07, "Zn51–O93": 2.23, "Hf148–N264": 2.14, "Hf173–N264": 2.07, "Hf179–N264": 2.09}, "broken_bonds_angstrom": {"Zn38–O93": 2.81}, "largest_move_of_a_host_atom_angstrom": {"within 5 Å": 0.72, "beyond": 0.28}, "localised_orbitals": [{"eV": 0.67, "spin": "both", "filling": 1.0, "share_on_the_near_atoms": 0.75, "largest_shares": {"N264": 0.39, "O188": 0.17, "O197": 0.06}}, {"eV": 1.05, "spin": "both", "filling": 1.0, "share_on_the_near_atoms": 0.87, "largest_shares": {"N264": 0.39, "O198": 0.13, "O226": 0.11, "Zn38": 0.09}}], "included_correction_for_periodic_images_eV": 0.06, "near_atoms_angstrom": {"N264": [-0.06, 0.08, 0.12], "Hf179": [-1.8, -0.57, -0.84], "Hf148": [1.87, -0.85, 0.25], "Hf173": [0.39, 1.81, -0.93], "Zn38": [-0.34, 0.14, 2.17], "O229": [-1.16, 0.88, -2.11], "O207": [2.05, 0.59, -1.61], "O188": [0.71, -2.44, 0.86], "O226": [1.62, -0.01, 2.3], "O242": [-2.89, 0.9, 0.16], "O231": [1.4, 2.66, 0.57], "O253": [-1.55, -2.61, -0.58], "O198": [-1.88, -1.11, 2.24], "O202": [-1.34, 2.95, -0.39], "O214": [2.39, -2.1, -1.35], "Zn42": [-0.81, -2.66, 2.18], "Zn30": [2.3, 1.81, 2.12], "O189": [-0.98, 1.81, 3.06], "Zn51": [1.77, -1.77, 3.35], "O93": [0.49, -0.6, 4.75], "Zn52": [2.18, 0.24, 5.12], "Ga1": [-0.84, -1.03, 5.83]}}, "change of HSE06's formation energy in a cell of twice the area, eV": -0.03, "higher_forms_without_the_electronic_search": {"HSE06": [{"eV_higher": 0.05, "net_spin_moment_mu_B": 0, "new_bonds_angstrom": {"Hf148–N264": 2.07, "Hf173–N264": 2.05, "Hf179–N264": 2.03}}], "r²SCAN": [{"eV_higher": 0.43, "net_spin_moment_mu_B": 0, "new_bonds_angstrom": {"Zn42–O253": 2.12, "Zn42–N264": 2.21, "Hf148–N264": 2.14, "Hf173–N264": 2.14, "Hf179–N264": 2.08, "Hf181–O237": 2.55}, "broken_bonds_angstrom": {"Ga3–O67": 2.61, "Zn42–O193": 3.43, "Zn42–O259": 3.11}}]}}], "to_add_to_HSE06's_formation_energies_eV": {"with O from amorphous HfO₂ that is in equilibrium with the element Hf": -5.2}, "agreement_of_the_functionals": {"formation_energies_of_one_sign": "4 of 7"}, "run_times": ["r²SCAN relaxation in our DFT code (263 atoms): 108 s on 16 vCPUs (AMD EPYC).", "search of the defect's forms with the learned potential PET-MAD, 2 runs (263 atoms): 247 to 360 s each on 16 vCPUs (AMD EPYC, Intel Xeon).", "r²SCAN single point with a search for lower states in our DFT code (263 atoms): 173 s on 32 vCPUs (AMD EPYC).", "r²SCAN rough single points on the proposed forms in our DFT code, 6 runs (263 atoms): 93 to 365 s each on 16 vCPUs (AMD EPYC 9755, Intel Xeon 6975P-C, Intel Xeon Platinum 8488C).", "r²SCAN relaxation in our DFT code, 50 runs (263 atoms): 16 to 44 s each on one H100.", "relaxations with a learned potential, and not DFT, 13 runs (263 atoms): 6 to 22 s each on one shared H100.", "r²SCAN single point with a search for lower states in our DFT code, 10 runs (263 atoms): 18 to 38 s each on one H100.", "HSE06 relaxation in our DFT code, 2 runs (263 to 526 atoms): 42 to 44 s each on one H200.", "HSE06 single point with a search for lower states in our DFT code (263 atoms): 1,211 s on 32 vCPUs (AMD EPYC).", "HSE06 relaxation in our DFT code, 18 runs (263 to 526 atoms): 28 to 292 s each on one H100.", "HSE06 single point with a search for lower states in our DFT code, 15 runs (263 atoms): 58 to 639 s each on one H100.", "HISS single point with a search for lower states in our DFT code, 7 runs (263 atoms): 72 to 182 s each on one H100.", "HISS single point with a search for lower states in our DFT code (263 atoms): 1,617 s on 32 vCPUs (AMD EPYC).", "TASK single point with a search for lower states in our DFT code, 6 runs (263 atoms): 18 to 36 s each on one H100.", "TASK single point with a search for lower states in our DFT code, 2 runs (263 atoms): 174 to 286 s each on 32 vCPUs (AMD EPYC, Intel Xeon)."]}